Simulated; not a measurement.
{"formula": "ZnAl2O4", "space_group": "Fd-3m", "property": "the optical frequencies, with the atoms that move in each", "method": {"name": "lattice dynamics at Γ, starting from the crystal as relaxed in RPBE", "program": "our DFT code", "run_in": "RPBE", "as_run": ["Our DFT code calculated the vibrations at Γ by perturbation theory in RPBE, for the relaxed crystal."], "in_general": "The harmonic frequencies at the zone centre of the primitive cell are calculated in the ground state's own method and magnetic order, for a metal or an insulator. They leave out the longitudinal shift, anharmonicity and the rest of the zone, so they can't show that a crystal is stable. Against 15 or more crystals' measurements, r²SCAN's and HSE06's highest frequency was typically 2 or 3% off, more if soft. Our DFT code gives the force constants, or VASP the forces on displaced atoms, from which our own scripts take them. The scripts impose the crystal's symmetry and the acoustic sum rule, and find the modes."}, "notes": ["Our DFT code calculated the vibrations at Γ by perturbation theory in RPBE, for the relaxed crystal."], "values": {"lowest_optical_vibration_at_Γ_in_cm⁻¹": 180, "highest_vibration_at_Γ_without_the_longitudinal_shift_in_cm⁻¹": 721}, "structure": {"origin_choice": 2, "cell": {"a": 8.243}, "sites": [["Zn", "8a", 0.125, 0.125, 0.125], ["Al", "16d", 0.5, 0.5, 0.5], ["O", "32e", 0.2645, 0.2645, 0.2645]], "relaxed_in": "RPBE", "starting_structure": "a measured one from the Crystallography Open Database"}, "notes_on_the_results": {"notes": ["Optical vibrations at Γ in cm⁻¹, each with the element that has the largest share of its kinetic energy: 180 (×3, 95% Zn), 202 (×3, 56% Zn), 243 (×3, 83% Al), 328 (×3, 100% O), 360 (×2, 100% Al), 388 (×2, 100% O), 426 (×3, 83% O), 436 (×3, 61% Al), 461 (×3, 96% O), 510 (×3, 57% O), 562 (×2, 100% O), 606 (×3, 50% Al), 611 (×3, 99% O), 625 (100% Al), 711 (100% O), 721 (100% O). In a polar crystal these are the transverse frequencies.", "Each element's frequency in cm⁻¹, if one of its atoms moved in every primitive cell, all in step, with the other atoms held, as a root mean square over sites and directions: Zn 205, Al 419 and O 488. The root mean square of all the frequencies at Γ, with the three acoustic ones as zero, is 439 cm⁻¹."]}, "run_times": {"this_calculation": ["Our DFT code, RPBE DFPT Γ-point phonons with their ground state (14 atoms, 4×4×4 k-mesh): 40 s on 4 vCPUs (AMD EPYC)."]}}